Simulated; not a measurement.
{"conductor": "W (bcc)", "boundary": "Σ41 (443)[1-10] symmetric tilt boundary", "disorientation_deg": 55.9, "series": ["The resistance of grain boundaries in W (bcc): symmetric tilt about [1-10]", "The resistance of the Σ41 (443)[1-10] symmetric tilt boundary in cubic conductors"], "method": "Landauer transmission at zero bias between two semi-infinite perfect crystals, from plane-wave PAW DFT in our DFT code, in r²SCAN, PBEsol, LAK (the meta-GGA of Lebeda, Aschebrock and Kümmel) and PBEsol+SOC (with spin–orbit coupling), all on one structure. The junction's potential comes from a slab of 199 atoms, with about 15 Å or more of each crystal, k-points that span 38 Å or more, a Gaussian smearing of 0.1 eV and no search for lower electronic states. Each crystal's potential comes from a bulk run of its own. The plane waves fade out smoothly around 330 eV in r²SCAN, 330 eV in PBEsol, 570 eV in LAK and 330 eV in PBEsol+SOC. The conductance per area, G, is averaged over the electrons' energies at 300 K, with the atoms at rest, and is summed over 378 inequivalent k-points in r²SCAN, which the program refined. With G₁ and G₂ the perfect crystals' ballistic conductances, the specific resistance is 1/G − (1/G₁ + 1/G₂)/2, a formula that takes the arriving electrons' directions to be randomised. 1 fΩ m² is 10⁻¹⁵ Ω m². In r²SCAN, PBEsol, LAK and PBEsol+SOC we left out the program's second self-consistent run, at 300 K and on refined k-points.", "structure_found_by": "The clean boundary is flat, ordered and at 0 K. 1,275 trials on interatomic potentials, ranked by the learned potential PET-MAD, proposed its forms. r²SCAN relaxed the best in a periodic bicrystal, whose boundaries are about 13 Å apart, and this is the lowest that ended soundly, or the simplest that ties with it. It was then set between two perfect crystals at r²SCAN's lattice, which were held at the offset of that bicrystal's grains, and r²SCAN relaxed the 19 Å between them again, in a slab with about 7 Å or more of each.", "tests": "On 15 ordered grain boundaries in 11 conductors, 25 Å of each crystal in the slab changed the resistance by at most 0.5%. Relaxing a region about 10 Å thicker around each of those boundaries changed its resistance by at most 2%. As a second code, SIESTA with TBtrans repeated 200 of our smaller ordered boundaries in PBEsol, on the same structures and by the same formula. Of those, 95 had a guest, and 183 were drawn at random. It gave no result on 2 more. Our DFT code's whole resistance differed from SIESTA's by a median 1.3%, and by at most 20%.", "lab_check": "This method missed its lab check. As a share of what measured polycrystals show for each boundary crossed, which is itself uncertain by up to twofold, the median resistance of clean coincidence boundaries was about 90% in Al, 20% in Cu and 20% in Ni. Against less certain measurements it was about 50% in Au and 80% in Mo. Aluminium's coherent twin resisted 9 times as much as in its one measurement, in each of two programs. Earlier studies by this method missed too, as real boundaries in bulk metals resisted more than the calculated ones.", "doubts": ["Some of these results are doubtful; see the notes after them."], "results": {"r²SCAN": {"specific_resistance_fOhm_m2": 1.73, "conductance_per_fOhm_m2": 0.3424, "perfect_crystal's_ballistic_conductance_per_fOhm_m2": 0.841, "percent_of_channels_reflected": 59.3, "program's_estimate_of_the_k_sum's_error_in_the_conductance_percent": 0.9}, "PBEsol": {"specific_resistance_fOhm_m2": 1.52, "conductance_per_fOhm_m2": 0.3853, "perfect_crystal's_ballistic_conductance_per_fOhm_m2": 0.926, "percent_of_channels_reflected": 58.4, "program's_estimate_of_the_k_sum's_error_in_the_conductance_percent": 0.9}, "LAK": {"specific_resistance_fOhm_m2": 2.25, "conductance_per_fOhm_m2": 0.277, "perfect_crystal's_ballistic_conductance_per_fOhm_m2": 0.734, "percent_of_channels_reflected": 62.3, "program's_estimate_of_the_k_sum's_error_in_the_conductance_percent": 0.8}, "PBEsol+SOC": {"specific_resistance_fOhm_m2": 1.78, "conductance_per_fOhm_m2": 0.3287, "perfect_crystal's_ballistic_conductance_per_fOhm_m2": 0.79, "percent_of_channels_reflected": 58.4, "program's_estimate_of_the_k_sum's_error_in_the_conductance_percent": 1.0}}, "range_across_methods_as_percent_of_their_mean": 40.2, "resistivity_that_one_such_boundary_across_a_line_every_10_nm_would_add_uOhm_cm": {"r²SCAN": 17.3, "PBEsol": 15.2, "LAK": 22.5, "PBEsol+SOC": 17.8}, "copper_calculated_likewise": {"boundary": "Σ5 (210)[001] symmetric tilt boundary", "specific_resistance_fOhm_m2": {"r²SCAN": 0.142, "PBEsol": 0.14, "LAK": 0.146}, "this_boundary's_over_that": {"r²SCAN": 12, "PBEsol": 11, "LAK": 15}}, "the_boundary": {"about": "In r²SCAN, for the clean boundary in the periodic bicrystal. A bond joins atoms within 3.83 Å. An atom is disturbed if its neighbours lie, as a root mean square, over a tenth of the shortest bond from their places in either grain.", "lattice_constants_A": [3.169, 3.169, 3.169], "energy_J_m2": 2.781, "excess_volume_A3_per_A2": 0.31, "repeat's_area_A2": 64.3, "the_boundary's_plane_is": "no mirror or glide plane", "disturbed_atoms_per_nm2": 29.5, "net_bonds_missing_per_nm2": 15.6, "shortest_distances_A": {"bicrystal": {"W–W": 2.41}, "bulk": {"W–W": 2.74}}}, "its_electrons": {"method": "r²SCAN", "percent_reflected_at_0.15_eV_below_the_Fermi_level_at_it_and_0.15_eV_above": [59, 59, 62], "least_and_most_Bader_charge_e": {"between_the_crystals": {"W": [-0.24, 0.19]}, "in_the_lower_crystal": {"W": 0.01}}}, "structure": {"repeat_in_the_plane_A": [[4.4816, 0.0, 0.0], [-2.2408, 14.3482, 0.0]], "lower_crystal": {"fills_the_heights_below_A": 3.843, "vectors_A": [[-4.4816, 0.0, 0.0], [-2.2408, -14.3482, 0.0], [0.0, -5.2493, 0.2475]], "atoms_A": [["W", 0.0, 3.769, 6.689]]}, "atoms_between_A": [["W", 0.0, 4.106, 3.971], ["W", 2.241, 13.218, 4.221], ["W", 2.241, 7.967, 4.454], ["W", 2.241, 2.711, 4.719], ["W", 0.0, 11.825, 4.957], ["W", 0.0, 6.559, 5.196], ["W", 0.0, 1.312, 5.46], ["W", 2.241, 10.428, 5.696], ["W", 2.241, 5.157, 5.941], ["W", 0.0, 14.272, 6.208], ["W", 0.0, 9.018, 6.412], ["W", 0.0, 3.752, 6.694], ["W", 2.241, 12.882, 6.949], ["W", 2.241, 7.62, 7.164], ["W", 2.241, 2.359, 7.454], ["W", 0.0, 11.478, 7.662], ["W", 0.0, 6.195, 7.888], ["W", 0.0, 0.967, 8.222], ["W", 2.241, 10.085, 8.403], ["W", 2.241, 4.802, 8.669], ["W", 0.0, 13.927, 8.954], ["W", 0.0, 8.679, 9.1], ["W", 0.0, 3.376, 9.445], ["W", 2.241, 12.539, 9.688], ["W", 2.241, 7.278, 9.857], ["W", 2.241, 2.007, 10.218], ["W", 0.0, 11.138, 10.321], ["W", 0.0, 5.859, 10.552], ["W", 0.0, 0.574, 11.041], ["W", 2.241, 9.809, 11.21], ["W", 2.241, 4.463, 11.377], ["W", 0.0, 13.559, 11.595], ["W", 0.0, 8.311, 11.659], ["W", 0.0, 3.044, 12.223], ["W", 2.241, 7.038, 12.655], ["W", 0.0, 10.865, 12.861], ["W", 2.241, 1.777, 12.931], ["W", 0.0, 5.577, 13.069], ["W", 2.241, 12.277, 13.272], ["W", 0.0, 8.431, 14.169], ["W", 0.0, 13.675, 14.197], ["W", 2.241, 4.458, 14.239], ["W", 2.241, 9.841, 14.677], ["W", 0.0, 0.839, 14.703], ["W", 0.0, 11.282, 15.437], ["W", 0.0, 6.046, 15.441], ["W", 2.241, 2.155, 15.606], ["W", 2.241, 7.439, 15.974], ["W", 2.241, 12.683, 16.1], ["W", 0.0, 3.53, 16.341], ["W", 0.0, 8.839, 16.736], ["W", 0.0, 14.092, 16.838], ["W", 2.241, 4.947, 17.134], ["W", 2.241, 10.248, 17.398], ["W", 0.0, 1.126, 17.583], ["W", 0.0, 6.366, 17.974], ["W", 0.0, 11.647, 18.132], ["W", 2.241, 2.515, 18.345], ["W", 2.241, 7.781, 18.672], ["W", 2.241, 13.048, 18.84], ["W", 0.0, 3.904, 19.112], ["W", 0.0, 9.194, 19.407], ["W", 2.241, 0.088, 19.6], ["W", 2.241, 5.314, 19.874], ["W", 2.241, 10.595, 20.121], ["W", 0.0, 1.479, 20.335], ["W", 0.0, 6.721, 20.645], ["W", 0.0, 11.994, 20.85], ["W", 2.241, 2.875, 21.095], ["W", 2.241, 8.133, 21.37], ["W", 2.241, 13.384, 21.59], ["W", 0.0, 4.269, 21.845], ["W", 0.0, 9.536, 22.098], ["W", 2.241, 0.432, 22.325], ["W", 2.241, 5.673, 22.596], ["W", 2.241, 10.933, 22.833], ["W", 0.0, 1.823, 23.076]], "upper_crystal": {"fills_the_heights_above_A": 23.207, "vectors_A": [[4.4816, 0.0, 0.0], [2.2408, 14.3482, 0.0], [0.0, 5.2493, 0.2475]], "atoms_A": [["W", 2.241, 10.58, 20.113]]}}, "notes_on_the_results": {"doubts": ["In the transmission's longer slab r²SCAN leaves a force of 0.12 eV/Å on a relaxed atom."]}, "run_times": ["r²SCAN relaxation between two leads, in our DFT code (133 atoms): 443 s on 32 vCPUs (AMD EPYC 9755).", "r²SCAN transmission in our DFT code (199 atoms): 292 s on one H100.", "PBEsol transmission in our DFT code (199 atoms): 318 s on one H100.", "LAK transmission in our DFT code (199 atoms): 349 s on one H100.", "PBEsol+SOC transmission in our DFT code (199 atoms): 2,481 s on one H100."]}